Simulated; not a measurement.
{"formula": "InAsSe3", "space_group": "Cmc2_1", "property": "point defect", "of": {"defect": "Se vacancy", "site": ["Se", "4a", 0, 0.0791, 0.3424]}, "method": {"name": "r²SCAN+rVV10 supercell at one k-point, searched from several starting structures in PBEsol, corrected for its size, and set against HSE06's band edges", "program": "VASP 6.6.1, with our DFT code for the band edges and the permittivity, and pydefect 0.10.1 for the correction", "known_error": "Seven anion vacancies' levels were 0.6 eV from measured ones on average; formation energies were 0.5 eV off for Schottky and Frenkel pairs, nearly all in halides, and a like calculation of neutral oxygen vacancies was 0.8 eV off."}, "notes": ["Charges from +2 to −4 were calculated, in a supercell of 50 atoms whose images lie 10.1 Å apart. There, at one mean-value k-point, away from Γ, VASP relaxed 23 defect structures with PBEsol, and then, with r²SCAN+rVV10, the best at each charge that the defect held. A relaxation stops, often at its first step in the second functional, once it is predicted to gain under 4 meV more in the first or 8 meV in the second, and that gain is counted. One that runs out of steps may have up to 50 meV left. The size correction (after Kumagai and Oba) uses a static permittivity of 11 to 65 by axis. Of three sites it is on the one that is lowest at a charge of +2, by 0.05 and 0.37 eV in PBEsol. Its other charges were started only there, and on another site its levels may differ."], "caution": "Some of these results are doubtful; see the notes after them.", "structure": {"cell": {"a": 3.855, "b": 19.414, "c": 6.598}, "sites": [["In", "4a", 0, 0.162, 0], ["As", "4a", 0, 0.3522, 0.0001], ["Se", "4a", 0, 0.0791, 0.3424], ["Se", "4a", 0, 0.2502, 0.6535], ["Se", "4a", 0, 0.4164, 0.3236]], "relaxed_in": "r²SCAN+rVV10", "starting_structure": "a calculated one from the Alexandria database"}, "values": {"host_band_gap_eV": 1.22, "stable_charges": [2, 0, -2], "further_charges_may_be_stable": true, "transition_levels": [{"charges": "+2/0", "above_valence_band_eV": 0.82, "below_conduction_band_eV": 0.4}, {"charges": "0/-2", "above_valence_band_eV": 0.91, "below_conduction_band_eV": 0.31}], "formation_energy_with_fermi_level_at_valence_band_top_eV": {"+2": 0.08, "+1": 1.26, "0": 1.73, "-1": 2.65, "-2": 3.56, "-3": 4.92, "-4": 6.25}, "formation_energy_with_fermi_level_in_mid_gap_eV": 1.31, "growth_for_these_energies": {"favours_the_defect": "most", "chemical_potentials_from_elements_at_0_K_eV": {"Se": -0.23}, "in_equilibrium_with": ["elemental As", "solid As₂Se₃ from the Materials Project"]}, "opposite_growth": {"chemical_potentials_from_elements_at_0_K_eV": {"Se": 0.0}, "in_equilibrium_with": ["elemental Se"], "adds_to_formation_energy_eV": 0.23}, "capture_of_a_carrier": {"charge_before": 1, "captures": "electron", "zero_phonon_line_eV": 0.75, "relaxation_energy_eV": 0.49, "mean_phonon_energy_meV": 9, "huang_rhys_factor": 52.5, "classical_barrier_to_nonradiative_capture_eV": 0.03, "emission_peak_if_radiative_eV": null, "emission_width_at_300_K_eV": null}}, "ground_state": {"method": "r²SCAN+rVV10", "program": "our DFT code", "energy_above_hull_meV_per_atom": 4, "magnetic_order": "none"}, "notes_on_the_results": {"notes": ["Aligned by the mean electrostatic potential, HSE06's valence-band top lies 0.13 eV below r²SCAN+rVV10's, and its conduction-band bottom 0.14 eV above r²SCAN+rVV10's, whose gap is 0.95 eV with the supercell's settings. Unless it is said below, a deep level stays put while those edges move, so its depth changes by that edge's shift.", "The level (+2/0) takes more than one electron at once (negative U), and there the charge +1 lies 0.35 eV higher. The level (0/−2) takes more than one electron at once, but there the charge −1 lies 0.01 eV higher, so near that a negative U isn't shown.", "At a charge of +2, its 2 nearest As (at first 2.56 Å away) move about 0.3 Å outwards, and its nearest In (at first 2.77 Å away) moves about 0.35 Å outwards. At a charge of 0, its 2 nearest As (at first 2.56 Å away) move about 0.25 Å outwards, and its nearest In (at first 2.77 Å away) moves about 0.9 Å inwards. At a charge of −2, one In atom nearby moves 1.2 Å towards the site, and then has 2 As at 2.94 to 3.00 Å and 4 Se at 2.95 to 3.04 Å.", "At a charge of −4 it or the atoms near it can rearrange, but the best such structure that was found misses being stable by 0.25 eV where it comes nearest: one In atom nearby moves 1.0 Å towards the site, and then has 4 Se at 2.96 to 3.10 Å and 2 As at 3.00 Å.", "These energies put the crystal 4 meV per atom above its competing phases of other formulas, which is within the functional's error, so it is taken as level with them, which narrows the chemical potentials' range or fixes them.", "At a charge of +1 the defect can capture an electron from the conduction-band bottom, which frees 0.75 eV. The atoms then move, by 11.6 amu^½ Å in mass-weighted distance, and give 0.49 eV to phonons, so the emission peaks at 0.26 eV. Of that relaxation, 0.06 eV is the correction for the cell's size, mostly for the ions' polarisation beyond it. The motion and its forces are only those within the cell. By the forces that set off that motion, the phonons' mean energy is 9 meV, and so the Huang–Rhys factor is 53. That makes the band 0.16 eV wide at half its height in the cold, and 0.38 eV at 300 K. The two states' parabolas cross 0.03 eV up, which is the classical barrier to capture without light. Any error in HSE06's gap passes into these energies. This capture is at the level (+1/0), 0.47 eV above the valence-band top and 0.75 eV below the conduction-band bottom. That isn't among the levels above, since the state at a charge of +1 misses being stable by 0.35 eV where it comes nearest. In that state, with one unpaired electron, its 2 nearest As (at first 2.56 Å away) move about 0.25 Å outwards, and its nearest In (at first 2.77 Å away) moves about 0.15 Å outwards. Stiff modes rule the phonons' mean energy, so the Huang–Rhys factor is a lower bound. By these energies so much of what the capture frees goes to phonons that it would hardly give light, so its peak and width are only for information. In our tests in GaN, this method's emission peaks were 0.15 to 0.9 eV too low.", "At a charge of −3, where it isn't stable, the last carriers may be the band's own, which only so small a cell holds near the defect. Only the nearest neighbours are listed, so longer bonds may be left out.", "The remaining notes are on the crystal's structure and ground state.", "The crystal's relaxation moved far from the starting structure.", "At its size, the gap in r²SCAN+rVV10 is typically 20 to 40% too narrow, by our tests, and can be under half the real one."]}, "run_times": {"this_property": ["Our DFT code, r²SCAN single point, 2 runs (10 atoms): 11 s (36 k-points) and 25 s (144 k-points) on 4 vCPUs (AMD EPYC).", "Our DFT code, r²SCAN single point with band energies, 3 runs (10 atoms, 36 k-points): from 12 s (bands at 35 k-points) to 18 s (bands at 66 k-points) on 4 vCPUs (AMD EPYC), summing to 42 s.", "Our DFT code, HSE06 single point with band energies (10 atoms, 80 k-points, bands at 6 k-points): 5.1 min on 16 vCPUs (Intel Xeon).", "Our DFT code, r²SCAN single point with band energies (10 atoms, 135 k-points, bands at 4 k-points): 14 s on 4 vCPUs (Intel Xeon).", "Our DFT code, r²SCAN DFPT Γ-point phonons, permittivity and Born charges with their ground state (10 atoms, 135 k-points, 600-point k-mesh for the density and further k-points of its own for the field's response): 2.2 min on 16 vCPUs (Intel Xeon).", "pydefect, finite-size charge corrections, 28 runs: 1 to 3 s each on 4 vCPUs, summing to 67 s.", "Its runs, timed or not, include those on the perfect crystal, and any on an element, but not those behind its hull of competing phases."]}}